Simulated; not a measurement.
{"formula": "Y2VGa6", "space_group": "P-3m1", "property": "magnetic ordering temperature, exchange couplings and magnons", "method": {"name": "r²SCAN linear response, with a classical Monte Carlo", "program": "The DFT code and UppASD 6.0.2"}, "notes": ["The spins are turned slightly, with all the electrons free to relax, and the energy is mapped on E = −Σ J e·e over pairs of unit vectors, so a positive J favours parallel spins.", "The model leaves out anisotropy, which can hold a collinear order against a small gain.", "The Curie–Weiss temperature is much rougher than an ordering temperature, and can have the wrong sign where couplings compete.", "A coupling's neighbours are the number of such pairs that an atom of its first site has, on average.", "The remaining notes are on the crystal's structure and ground state.", "r²SCAN can give a metal moments that are too large, or that the real one lacks, and can choose the wrong order."], "caution": "Some of these results are doubtful; see the notes after them.", "structure": {"cell": {"a": 5.86, "c": 5.641}, "sites": [["Y", "2d", "1/3", "2/3", 0.1552], ["V", "1a", 0, 0, 0], ["Ga", "6i", 0.1803, 0.8197, 0.6712]], "relaxed_in": "r²SCAN", "starting_structure": "a calculated one from the Alexandria database"}, "values": {"neel_temperature_K": null, "mean_field_temperature_K": null, "curie_weiss_temperature_K": -268, "model_keeps_the_order": false, "magnon_bandwidth_meV": null, "mean_spins_with_what_they_induce_μB": {"V": 2.31}, "chief_couplings": [{"pair": "V–V", "distance_Å": 5.64, "neighbours": 2, "spins": "opposed", "J_meV": -11.5}, {"pair": "V–V", "distance_Å": 5.86, "neighbours": 4, "spins": "opposed", "J_meV": -2.4}, {"pair": "V–V", "distance_Å": 5.86, "neighbours": 2, "spins": "parallel", "J_meV": -1.1}, {"pair": "V–V", "distance_Å": 8.13, "neighbours": 4, "spins": "parallel", "J_meV": 1.4}, {"pair": "V–V", "distance_Å": 8.13, "neighbours": 4, "spins": "parallel", "J_meV": 0.9}, {"pair": "V–V", "distance_Å": 8.13, "neighbours": 4, "spins": "opposed", "J_meV": -0.8}, {"pair": "V–V", "distance_Å": 10.15, "neighbours": 4, "spins": "opposed", "J_meV": -2.1}, {"pair": "V–V", "distance_Å": 10.15, "neighbours": 2, "spins": "parallel", "J_meV": 1.0}, {"pair": "V–V", "distance_Å": 11.28, "neighbours": 2, "spins": "parallel", "J_meV": -3.9}, {"pair": "V–V", "distance_Å": 11.61, "neighbours": 6, "spins": "33% opposed", "J_meV": -2.5}, {"pair": "V–V", "distance_Å": 11.61, "neighbours": 6, "spins": "33% opposed", "J_meV": 0.1}]}, "ground_state": {"method": "r²SCAN", "program": "dft", "energy_above_hull_meV_per_atom": 99, "magnetic_order": "antiferromagnetic"}, "notes_on_the_results": {"notes": ["In this calculation it is a metal.", "All of one atom's couplings add up to: V +36.0 meV. In such a sum each counts as positive where it favours this order. The model fades them out between 12 and 24 Å, and each sum is of the faded ones, though the chief couplings are given whole. Pairs that the crystal's symmetry relates have different couplings in this order, which no Heisenberg model on a rigid lattice would give. One cause may be that the order strains the cell, so that the pairs' lengths differ from those listed by up to 0.03 Å. The couplings are therefore averaged, and then add up to: V +18.1 meV. In the model, parallel spins lie 44 meV per spin above this order, with the structure held.", "Cooled in UppASD, the model ends in a spiral or canted state, 6.9 meV per spin below this order. That gain is 43.4% of the cooled state's energy. In that state the V–V pairs at 10.15 Å that are opposed in this order have a mean cosine of +1.00, and the V–V pairs at 11.61 Å that are parallel in this order have a mean cosine of −1.00. That is for the averaged couplings. With those that were calculated, a small turn lowers this order's energy.", "In a classical Monte Carlo (UppASD) the cooled state orders at 72 K, against 123 K in mean field. Since that state isn't the collinear order that was calculated, neither of its temperatures is given as a value. Couplings from small turns may not hold so far from the calculated order, so they suggest only that turning some spins would lower it.", "The response is on a k-mesh of 300 points, with a smearing of 0.1 eV.", "A metal's distant couplings converge slowly. In our test on 142 metals of up to 16 atoms, by the force theorem, a k-mesh 1.5 times as fine, with the couplings faded out by 36 Å, changed the mean-field temperature by a median 1%. It changed those stiffnesses and magnon speeds that we would give as values by a median 3%, and one in ten by over 14%, and it reversed the order's stability against small turns in 9 of the metals.", "The remaining notes are on the crystal's structure and ground state.", "A non-collinear magnetic order, of which none was calculated, is likely to be lower.", "In its magnetic order, a distortion strains the crystal by up to 0.3% and shifts atoms by up to 0.01 Å, which is averaged out in the structure that is given."]}, "run_times": {"this_property": ["r²SCAN single point (18 atoms, 45 k-points, spin-polarised, light settings): 7 s on 16 vCPUs (AMD EPYC).", "r²SCAN single point with exchange couplings (18 atoms, 300 k-points, spin-polarised): 6.6 min on 16 vCPUs (Intel Xeon).", "UppASD, classical Heisenberg Monte Carlo temperature scan with the model's ground state (2 spins and 352 couplings per cell, supercells of some thousands of spins): 5.7 min on 2 vCPUs (AMD EPYC).", "Together these used 2.0 vCPU-hours."]}}